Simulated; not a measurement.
{"material": "amorphous Ti₀.₇Ca₀.₃O₁.₇ on Si₃Ge", "family": "amorphous insulators on silicon, germanium and other cubic channels", "design": {"channel": "Si3Ge", "host": "Ti", "guest": "Ca", "share": 0.3, "nitrogen": 0}, "what": "one periodic stack of amorphous Ti₀.₇Ca₀.₃O₁.₇ and Si₃Ge(001), with two interfaces", "formula": "Ca13Ti31Ge24O91Si64", "method": "A stack is periodic, with two abrupt interfaces on Si₃Ge(001), and has no native oxide, interlayer, hydrogen or fixed charge. The insulator has just enough extra anions to take the electrons of the faces' cut bonds. The channel is an unstrained, ordered cell of eight atoms, and not a random alloy. The insulator was melted and quenched between the faces by the learned potential PET-MAD, with every mass set to 25 u, under restraints that keep the channel whole, its back bonds free of anions, the anions apart and the film unpolarised. Then r²SCAN relaxed it for up to about eight steps at one k-point, with the channel's inner planes held, and lined up the two sides by the potentials at their atoms. The insulator's edges are medians over 6 cells of the glass alone, which PET-MAD quenched and r²SCAN relaxed. They are from PBE0 with 1/ε∞ of exact exchange, in one snapshot of PET-MAD's zero-point and 300 K vibrations. The channel's edges are HSE06's at r²SCAN's lattice, with the valence edge raised as spin–orbit coupling raises r²SCAN's. The code is our DFT code, but for the channel's lattice and spin–orbit shift and the glass's ε∞, which are VASP's.", "check_against_measurements": {"summary": "This method failed its check, against internal photoemission from one group on 12 channels and photoemission from seven groups on silicon. Between channels, a change in the insulator's conduction edge over the channel's valence edge was 0.68 eV off (root mean square), where 0.5 was allowed and predicting no change gives 0.70. A change of insulator was 0.69 eV off for electrons, against 0.64, and 0.87 for holes, against 0.92. Without silica, both were about twice as far off as predicting no change. Against internal photoemission, the conduction edges of insulators other than silica lay 0.5 eV too low on silicon, on average, and 0.5 eV too high on germanium. Barriers for holes were 0.7 eV too high on average, and Al₂O₃'s and HfO₂'s on silicon 0.9 to 2.3 eV too high. Nine of the alloy channels weren't compared, SiGe among them. The channel's gap, which the barrier for electrons subtracts, is unchecked, as are the density, the permittivity and the bonds.", "properties": {}}, "caveats": ["The potential feels no long-range field, and it sets where the ions near the interface end up, and so the interface's dipole. Melting eight pairs again in r²SCAN moved their mean barriers by up to 0.7 eV, and the standard errors leave that out.", "A stack has a gap if r²SCAN gives it over 0.3 eV at its one k-point. The others are averaged in, and the mean is unsound if they are the majority.", "By our own rule, a cell is partly crystallised if its cations' strongest Bragg peak is over half a perfect crystal's. Glassy ones have 0.15 to 0.4 of it, and some lie between.", "The hybrid's gaps of these glasses can miss those of real films by about 2 eV either way. Silica's is 9.9 eV against a measured 8.9 (Afanas'ev and Stesmans, 2000)."], "against_photoemission": "This very pair wasn't compared. In the check's TiO₂ on Si, the barrier for holes is 1.13 eV above one group's measured value. This design may miss by another amount.", "this_stack": {"electron_barrier_ev": 0.832, "hole_barrier_ev": 3.362, "r2scan_gap_at_one_k_point_ev": 0.669}, "mean_of_all_stacks": {"electron_barrier_ev": 1.0, "hole_barrier_ev": 3.19, "percent_with_a_gap": 80.0}, "partly_crystallised": false, "strongest_bragg_peak_of_the_cations": 0.224, "mean_atom_of_the_channel_faces": {"bonds_to_insulator_anions": 2.0, "bonds_to_insulator_cations": 0.0, "bonds_along_the_face": 0.0, "share_with_under_four_bonds": 0.0}, "largest_force_left_ev_angstrom": 0.128, "quench_ps": 14.7, "structure_from_learned_potential": {"lattice_angstrom": [[10.99, 0.0, 0.0], [0.0, 10.99, 0.0], [0.0, 0.0, 30.766]], "sites_fractional": [["Si", 0.0322, 0.9892, 0.4556], ["Si", 0.2304, 0.2074, 0.4525], ["Si", 0.9641, 0.4955, 0.45], ["Si", 0.2821, 0.7521, 0.4404], ["Si", 0.4631, 0.9748, 0.4545], ["Si", 0.7766, 0.2716, 0.4493], ["Si", 0.5272, 0.5242, 0.4457], ["Si", 0.737, 0.7217, 0.445], ["Ge", 0.1222, 0.3709, 0.4113], ["Si", 0.3722, 0.1167, 0.4043], ["Ge", 0.1254, 0.8607, 0.403], ["Si", 0.393, 0.6235, 0.3966], ["Ge", 0.6245, 0.3658, 0.4046], ["Si", 0.886, 0.117, 0.4102], ["Ge", 0.6212, 0.8774, 0.4088], ["Si", 0.8697, 0.6199, 0.3978], ["Si", 0.0006, 0.248, 0.3611], ["Ge", 0.2471, 0.9964, 0.3573], ["Si", 0.9973, 0.7459, 0.3567], ["Ge", 0.2482, 0.4952, 0.3599], ["Si", 0.4956, 0.2442, 0.3591], ["Ge", 0.7523, 0.0023, 0.3617], ["Si", 0.5086, 0.7571, 0.356], ["Ge", 0.7444, 0.4934, 0.3555], ["Si", 0.1236, 0.1264, 0.3126], ["Si", 0.3764, 0.3736, 0.3126], ["Si", 0.1236, 0.6264, 0.3126], ["Si", 0.3764, 0.8736, 0.3126], ["Si", 0.6236, 0.1264, 0.3126], ["Si", 0.8764, 0.3736, 0.3126], ["Si", 0.6236, 0.6264, 0.3126], ["Si", 0.8764, 0.8736, 0.3126], ["Si", 0.9986, 0.0014, 0.2689], ["Si", 0.2514, 0.2486, 0.2689], ["Si", 0.9986, 0.5014, 0.2689], ["Si", 0.2514, 0.7486, 0.2689], ["Si", 0.4986, 0.0014, 0.2689], ["Si", 0.7514, 0.2486, 0.2689], ["Si", 0.4986, 0.5014, 0.2689], ["Si", 0.7514, 0.7486, 0.2689], ["Ge", 0.1236, 0.3736, 0.2242], ["Si", 0.3764, 0.1264, 0.2242], ["Ge", 0.1236, 0.8736, 0.2242], ["Si", 0.3764, 0.6264, 0.2242], ["Ge", 0.6236, 0.3736, 0.2242], ["Si", 0.8764, 0.1264, 0.2242], ["Ge", 0.6236, 0.8736, 0.2242], ["Si", 0.8764, 0.6264, 0.2242], ["Si", 0.9986, 0.2486, 0.1786], ["Ge", 0.2514, 0.0014, 0.1786], ["Si", 0.9986, 0.7486, 0.1786], ["Ge", 0.2514, 0.5014, 0.1786], ["Si", 0.4986, 0.2486, 0.1786], ["Ge", 0.7514, 0.0014, 0.1786], ["Si", 0.4986, 0.7486, 0.1786], ["Ge", 0.7514, 0.5014, 0.1786], ["Si", 0.1236, 0.1264, 0.134], ["Si", 0.3764, 0.3736, 0.134], ["Si", 0.1236, 0.6264, 0.134], ["Si", 0.3764, 0.8736, 0.134], ["Si", 0.6236, 0.1264, 0.134], ["Si", 0.8764, 0.3736, 0.134], ["Si", 0.6236, 0.6264, 0.134], ["Si", 0.8764, 0.8736, 0.134], ["Si", 0.998, 0.9996, 0.0908], ["Si", 0.2528, 0.2493, 0.0902], ["Si", 0.9944, 0.503, 0.09], ["Si", 0.2515, 0.751, 0.0886], ["Si", 0.4959, 0.0019, 0.0912], ["Si", 0.7499, 0.2559, 0.0881], ["Si", 0.4952, 0.5057, 0.0877], ["Si", 0.7506, 0.7513, 0.0907], ["Ge", 0.1198, 0.3717, 0.0478], ["Si", 0.3785, 0.1265, 0.0453], ["Ge", 0.1148, 0.869, 0.0448], ["Si", 0.3772, 0.6349, 0.0405], ["Ge", 0.6191, 0.3832, 0.0409], ["Si", 0.8823, 0.1294, 0.0468], ["Ge", 0.6192, 0.874, 0.048], ["Si", 0.8737, 0.6325, 0.045], ["Si", 0.0142, 0.239, 0.0002], ["Ge", 0.222, 0.023, 0.0027], ["Si", 0.0126, 0.7268, 0.9972], ["Ge", 0.2282, 0.5116, 0.0005], ["Si", 0.5204, 0.2267, 0.0], ["Ge", 0.7388, 0.0141, 0.0045], ["Si", 0.5133, 0.7539, 0.9967], ["Ge", 0.728, 0.5418, 0.9947], ["O", 0.3173, 0.7946, 0.6426], ["O", 0.3663, 0.861, 0.4626], ["O", 0.7892, 0.8304, 0.8485], ["O", 0.068, 0.6107, 0.8034], ["Ca", 0.0132, 0.4817, 0.9238], ["Ca", 0.6778, 0.8343, 0.9113], ["Ti", 0.3275, 0.8111, 0.7579], ["O", 0.8901, 0.7813, 0.5708], ["Ti", 0.7689, 0.5248, 0.7656], ["Ti", 0.3428, 0.5845, 0.5196], ["Ti", 0.7422, 0.19, 0.7121], ["O", 0.9802, 0.184, 0.5377], ["Ti", 0.4055, 0.3509, 0.8069], ["Ti", 0.963, 0.7394, 0.5194], ["Ti", 0.468, 0.6686, 0.8591], ["O", 0.5173, 0.1793, 0.5901], ["O", 0.0708, 0.3327, 0.8661], ["Ti", 0.6175, 0.7088, 0.6991], ["O", 0.4944, 0.8413, 0.8709], ["O", 0.5784, 0.9199, 0.6164], ["Ti", 0.6959, 0.023, 0.6211], ["O", 0.0747, 0.375, 0.6082], ["O", 0.0721, 0.0152, 0.6542], ["Ca", 0.5003, 0.9611, 0.6933], ["Ti", 0.8657, 0.7228, 0.6286], ["Ti", 0.1044, 0.4439, 0.8188], ["O", 0.4563, 0.2639, 0.9551], ["O", 0.8745, 0.3793, 0.4639], ["O", 0.3956, 0.6277, 0.9096], ["O", 0.4685, 0.8463, 0.9591], ["Ti", 0.2353, 0.9511, 0.6497], ["O", 0.4129, 0.9618, 0.77], ["O", 0.976, 0.8981, 0.7428], ["Ti", 0.441, 0.2126, 0.6403], ["O", 0.1765, 0.8511, 0.7888], ["O", 0.9865, 0.5749, 0.4935], ["Ti", 0.5266, 0.2592, 0.8974], ["O", 0.7752, 0.3388, 0.7507], ["O", 0.4352, 0.5077, 0.8426], ["O", 0.8155, 0.2371, 0.8469], ["Ti", 0.9189, 0.3973, 0.6273], ["Ca", 0.0502, 0.9185, 0.9094], ["O", 0.3116, 0.3097, 0.6278], ["O", 0.3265, 0.4743, 0.6932], ["Ti", 0.2058, 0.425, 0.6482], ["Ca", 0.4954, 0.0516, 0.8297], ["O", 0.9303, 0.0669, 0.8031], ["Ti", 0.317, 0.4852, 0.8929], ["O", 0.2853, 0.2554, 0.4979], ["O", 0.5553, 0.2711, 0.8321], ["O", 0.6666, 0.8483, 0.7225], ["O", 0.006, 0.3444, 0.783], ["O", 0.1864, 0.8973, 0.5899], ["Ca", 0.2175, 0.1798, 0.903], ["O", 0.632, 0.6363, 0.8777], ["O", 0.9785, 0.7773, 0.6683], ["O", 0.101, 0.6972, 0.5534], ["O", 0.1336, 0.0966, 0.4647], ["O", 0.485, 0.0349, 0.5017], ["Ti", 0.7086, 0.2782, 0.8063], ["Ti", 0.9601, 0.3673, 0.726], ["Ca", 0.1249, 0.3445, 0.5373], ["O", 0.9038, 0.5599, 0.6274], ["Ti", 0.0783, 0.003, 0.787], ["O", 0.9631, 0.7863, 0.9543], ["O", 0.6389, 0.5638, 0.7317], ["O", 0.7783, 0.9777, 0.9515], ["O", 0.6228, 0.6657, 0.978], ["O", 0.2438, 0.4457, 0.9476], ["O", 0.3537, 0.0486, 0.6313], ["O", 0.6533, 0.3664, 0.9057], ["O", 0.2444, 0.6537, 0.4777], ["O", 0.7798, 0.0798, 0.572], ["Ca", 0.79, 0.1798, 0.9231], ["O", 0.3628, 0.7215, 0.5562], ["O", 0.7157, 0.2334, 0.4965], ["Ti", 0.892, 0.711, 0.8369], ["O", 0.8251, 0.3454, 0.5827], ["O", 0.4496, 0.7622, 0.7168], ["O", 0.1324, 0.0822, 0.8381], ["O", 0.6342, 0.6204, 0.4599], ["O", 0.2649, 0.4848, 0.5502], ["Ca", 0.4249, 0.9429, 0.5684], ["O", 0.6449, 0.1123, 0.67], ["Ti", 0.2227, 0.7295, 0.5897], ["O", 0.9751, 0.1137, 0.8984], ["Ti", 0.826, 0.2174, 0.5451], ["O", 0.352, 0.7179, 0.8103], ["O", 0.2349, 0.6941, 0.7243], ["O", 0.8269, 0.6748, 0.7819], ["Ti", 0.9502, 0.9472, 0.685], ["O", 0.8304, 0.9345, 0.6397], ["O", 0.2748, 0.9398, 0.7082], ["Ca", 0.0304, 0.6948, 0.7356], ["O", 0.4857, 0.3952, 0.7591], ["O", 0.7972, 0.5245, 0.9431], ["O", 0.7182, 0.7046, 0.6521], ["O", 0.603, 0.1209, 0.8946], ["O", 0.148, 0.1061, 0.7498], ["O", 0.0928, 0.3924, 0.6918], ["Ti", 0.3176, 0.0968, 0.7465], ["O", 0.1011, 0.6102, 0.9837], ["Ti", 0.9875, 0.1805, 0.8467], ["Ti", 0.728, 0.5074, 0.8844], ["O", 0.0108, 0.9074, 0.5004], ["O", 0.3699, 0.0482, 0.887], ["O", 0.8852, 0.5694, 0.87], ["O", 0.2173, 0.5925, 0.6334], ["O", 0.3594, 0.3191, 0.8786], ["O", 0.4042, 0.1548, 0.7025], ["O", 0.7219, 0.4569, 0.8195], ["O", 0.2363, 0.9645, 0.9495], ["O", 0.2398, 0.8143, 0.8823], ["O", 0.1821, 0.5551, 0.869], ["Ti", 0.4939, 0.4531, 0.7024], ["O", 0.0281, 0.8013, 0.85], ["O", 0.9456, 0.3085, 0.9619], ["O", 0.5436, 0.3338, 0.669], ["O", 0.8629, 0.3038, 0.6764], ["O", 0.6417, 0.1455, 0.9905], ["O", 0.4639, 0.4838, 0.4918], ["Ti", 0.1788, 0.7282, 0.8346], ["O", 0.362, 0.1893, 0.7941], ["O", 0.6772, 0.1383, 0.7676], ["O", 0.8557, 0.079, 0.7117], ["O", 0.1245, 0.1487, 0.9824], ["O", 0.8193, 0.7578, 0.4861], ["O", 0.2473, 0.4096, 0.7979], ["Ca", 0.489, 0.2413, 0.5194], ["Ti", 0.3648, 0.9008, 0.909], ["Ca", 0.9906, 0.9863, 0.5755], ["O", 0.4981, 0.5996, 0.6672], ["Ti", 0.3352, 0.6556, 0.6785], ["Ca", 0.7865, 0.9417, 0.7746], ["O", 0.9083, 0.5213, 0.728]]}, "structure_after_r2scan": {"lattice_angstrom": [[10.99, 0.0, 0.0], [0.0, 10.99, 0.0], [0.0, 0.0, 30.766]], "sites_fractional": [["Si", 0.0306, 0.9967, 0.4537], ["Si", 0.2332, 0.2097, 0.4518], ["Si", 0.9647, 0.4994, 0.4477], ["Si", 0.2804, 0.7552, 0.4382], ["Si", 0.4632, 0.9742, 0.4521], ["Si", 0.779, 0.2759, 0.4474], ["Si", 0.524, 0.5275, 0.4445], ["Si", 0.7336, 0.7226, 0.4431], ["Ge", 0.1243, 0.3745, 0.4126], ["Si", 0.3716, 0.1178, 0.4035], ["Ge", 0.1228, 0.8638, 0.4025], ["Si", 0.3919, 0.6262, 0.3953], ["Ge", 0.6217, 0.3673, 0.4046], ["Si", 0.8862, 0.1206, 0.4093], ["Ge", 0.6207, 0.8783, 0.4079], ["Si", 0.8685, 0.6223, 0.3967], ["Si", 0.0028, 0.2502, 0.3609], ["Ge", 0.2472, 0.9966, 0.3566], ["Si", 0.997, 0.7468, 0.3559], ["Ge", 0.2486, 0.4958, 0.3594], ["Si", 0.4954, 0.2444, 0.3584], ["Ge", 0.7528, 0.0034, 0.3609], ["Si", 0.5092, 0.7579, 0.3551], ["Ge", 0.7437, 0.4938, 0.355], ["Si", 0.1236, 0.1264, 0.3126], ["Si", 0.3764, 0.3736, 0.3126], ["Si", 0.1236, 0.6264, 0.3126], ["Si", 0.3764, 0.8736, 0.3126], ["Si", 0.6236, 0.1264, 0.3126], ["Si", 0.8764, 0.3736, 0.3126], ["Si", 0.6236, 0.6264, 0.3126], ["Si", 0.8764, 0.8736, 0.3126], ["Si", 0.9986, 0.0014, 0.2689], ["Si", 0.2514, 0.2486, 0.2689], ["Si", 0.9986, 0.5014, 0.2689], ["Si", 0.2514, 0.7486, 0.2689], ["Si", 0.4986, 0.0014, 0.2689], ["Si", 0.7514, 0.2486, 0.2689], ["Si", 0.4986, 0.5014, 0.2689], ["Si", 0.7514, 0.7486, 0.2689], ["Ge", 0.1236, 0.3736, 0.2242], ["Si", 0.3764, 0.1264, 0.2242], ["Ge", 0.1236, 0.8736, 0.2242], ["Si", 0.3764, 0.6264, 0.2242], ["Ge", 0.6236, 0.3736, 0.2242], ["Si", 0.8764, 0.1264, 0.2242], ["Ge", 0.6236, 0.8736, 0.2242], ["Si", 0.8764, 0.6264, 0.2242], ["Si", 0.9986, 0.2486, 0.1786], ["Ge", 0.2514, 0.0014, 0.1786], ["Si", 0.9986, 0.7486, 0.1786], ["Ge", 0.2514, 0.5014, 0.1786], ["Si", 0.4986, 0.2486, 0.1786], ["Ge", 0.7514, 0.0014, 0.1786], ["Si", 0.4986, 0.7486, 0.1786], ["Ge", 0.7514, 0.5014, 0.1786], ["Si", 0.1236, 0.1264, 0.134], ["Si", 0.3764, 0.3736, 0.134], ["Si", 0.1236, 0.6264, 0.134], ["Si", 0.3764, 0.8736, 0.134], ["Si", 0.6236, 0.1264, 0.134], ["Si", 0.8764, 0.3736, 0.134], ["Si", 0.6236, 0.6264, 0.134], ["Si", 0.8764, 0.8736, 0.134], ["Si", 0.9969, 0.0, 0.0907], ["Si", 0.2525, 0.2494, 0.0899], ["Si", 0.9948, 0.5026, 0.09], ["Si", 0.25, 0.7518, 0.0886], ["Si", 0.4955, 0.0024, 0.0908], ["Si", 0.7495, 0.2562, 0.0881], ["Si", 0.4954, 0.5054, 0.0878], ["Si", 0.7498, 0.7523, 0.0907], ["Ge", 0.1194, 0.3713, 0.047], ["Si", 0.3778, 0.1268, 0.0442], ["Ge", 0.1126, 0.8689, 0.0444], ["Si", 0.376, 0.6348, 0.0407], ["Ge", 0.6189, 0.3829, 0.0404], ["Si", 0.8815, 0.1303, 0.0463], ["Ge", 0.6192, 0.8752, 0.0472], ["Si", 0.8737, 0.6326, 0.0453], ["Si", 0.0144, 0.2382, 0.9993], ["Ge", 0.2205, 0.0217, 0.0028], ["Si", 0.0105, 0.7252, 0.9969], ["Ge", 0.2279, 0.5124, 0.0006], ["Si", 0.5211, 0.227, 0.9995], ["Ge", 0.7395, 0.0157, 0.0039], ["Si", 0.5121, 0.7522, 0.9972], ["Ge", 0.7272, 0.5432, 0.996], ["O", 0.3206, 0.7997, 0.639], ["O", 0.3646, 0.8624, 0.4611], ["O", 0.7817, 0.841, 0.851], ["O", 0.0784, 0.6095, 0.8005], ["Ca", 0.0127, 0.4837, 0.9245], ["Ca", 0.6676, 0.8401, 0.9136], ["Ti", 0.3291, 0.815, 0.7565], ["O", 0.8838, 0.7837, 0.5695], ["Ti", 0.7667, 0.5311, 0.7658], ["Ti", 0.3305, 0.5833, 0.5166], ["Ti", 0.7464, 0.1934, 0.7116], ["O", 0.9871, 0.1822, 0.542], ["Ti", 0.4067, 0.3523, 0.8052], ["Ti", 0.955, 0.7447, 0.5158], ["Ti", 0.4683, 0.6684, 0.859], ["O", 0.5078, 0.1984, 0.5869], ["O", 0.0701, 0.3324, 0.8652], ["Ti", 0.6168, 0.7146, 0.698], ["O", 0.4879, 0.841, 0.8697], ["O", 0.5772, 0.9308, 0.6154], ["Ti", 0.6998, 0.0277, 0.6206], ["O", 0.0654, 0.3836, 0.6098], ["O", 0.0745, 0.0179, 0.6524], ["Ca", 0.5013, 0.9687, 0.6907], ["Ti", 0.8617, 0.7293, 0.6268], ["Ti", 0.1061, 0.4442, 0.8182], ["O", 0.4585, 0.2673, 0.9543], ["O", 0.8724, 0.3863, 0.4622], ["O", 0.3942, 0.6284, 0.9088], ["O", 0.4677, 0.8415, 0.9581], ["Ti", 0.2372, 0.9554, 0.6466], ["O", 0.4127, 0.9653, 0.7678], ["O", 0.9766, 0.9003, 0.7411], ["Ti", 0.4288, 0.222, 0.6359], ["O", 0.1767, 0.8537, 0.7869], ["O", 0.9809, 0.5894, 0.4893], ["Ti", 0.5264, 0.2619, 0.8968], ["O", 0.7747, 0.3449, 0.7498], ["O", 0.4345, 0.5092, 0.8411], ["O", 0.8162, 0.2377, 0.8452], ["Ti", 0.9083, 0.4029, 0.6257], ["Ca", 0.0438, 0.9139, 0.9099], ["O", 0.2924, 0.3131, 0.622], ["O", 0.3252, 0.4803, 0.69], ["Ti", 0.1974, 0.4348, 0.6481], ["Ca", 0.4871, 0.0493, 0.8305], ["O", 0.9318, 0.069, 0.8012], ["Ti", 0.3157, 0.4846, 0.8924], ["O", 0.2983, 0.2463, 0.4972], ["O", 0.5549, 0.2739, 0.8306], ["O", 0.6661, 0.8547, 0.7215], ["O", 0.0047, 0.3497, 0.7819], ["O", 0.1861, 0.9024, 0.5876], ["Ca", 0.2156, 0.1811, 0.9039], ["O", 0.6318, 0.6392, 0.8777], ["O", 0.9782, 0.7804, 0.6663], ["O", 0.0958, 0.7081, 0.5507], ["O", 0.1337, 0.1011, 0.4647], ["O", 0.491, 0.0296, 0.4999], ["Ti", 0.7087, 0.2827, 0.8055], ["Ti", 0.9574, 0.3767, 0.7257], ["Ca", 0.167, 0.3002, 0.5519], ["O", 0.8936, 0.565, 0.6265], ["Ti", 0.0801, 0.0065, 0.7858], ["O", 0.9593, 0.7777, 0.9526], ["O", 0.6397, 0.5697, 0.7304], ["O", 0.7801, 0.9796, 0.9505], ["O", 0.6209, 0.6636, 0.9778], ["O", 0.2445, 0.4473, 0.9469], ["O", 0.3521, 0.0549, 0.6265], ["O", 0.6558, 0.366, 0.9041], ["O", 0.2369, 0.6573, 0.4748], ["O", 0.7762, 0.0838, 0.5705], ["Ca", 0.7899, 0.1793, 0.9228], ["O", 0.3558, 0.7197, 0.5536], ["O", 0.7235, 0.2332, 0.4951], ["Ti", 0.8806, 0.7204, 0.8389], ["O", 0.815, 0.3452, 0.5819], ["O", 0.4497, 0.7683, 0.7146], ["O", 0.1349, 0.087, 0.8357], ["O", 0.6324, 0.6212, 0.459], ["O", 0.2458, 0.485, 0.5458], ["Ca", 0.4243, 0.9333, 0.5652], ["O", 0.6501, 0.1202, 0.6686], ["Ti", 0.2165, 0.7325, 0.587], ["O", 0.9748, 0.1105, 0.8968], ["Ti", 0.8318, 0.2194, 0.5443], ["O", 0.3492, 0.7199, 0.8082], ["O", 0.2351, 0.7014, 0.7213], ["O", 0.8231, 0.6826, 0.7834], ["Ti", 0.9538, 0.9498, 0.6837], ["O", 0.834, 0.9379, 0.6377], ["O", 0.2789, 0.9447, 0.705], ["Ca", 0.031, 0.6987, 0.7345], ["O", 0.4847, 0.3971, 0.7566], ["O", 0.795, 0.5237, 0.9436], ["O", 0.7122, 0.7165, 0.6497], ["O", 0.5988, 0.1215, 0.8929], ["O", 0.1485, 0.1079, 0.7475], ["O", 0.0923, 0.4072, 0.6936], ["Ti", 0.3176, 0.1004, 0.7438], ["O", 0.1013, 0.6102, 0.983], ["Ti", 0.9883, 0.1804, 0.8459], ["Ti", 0.7293, 0.5107, 0.8859], ["O", 0.0044, 0.9136, 0.4979], ["O", 0.3614, 0.0434, 0.8871], ["O", 0.8846, 0.5735, 0.8701], ["O", 0.2115, 0.5995, 0.6319], ["O", 0.3597, 0.319, 0.8773], ["O", 0.4005, 0.1605, 0.699], ["O", 0.722, 0.4603, 0.8189], ["O", 0.2312, 0.9572, 0.9499], ["O", 0.2331, 0.8105, 0.8814], ["O", 0.1813, 0.5536, 0.8682], ["Ti", 0.4912, 0.4578, 0.6999], ["O", 0.0227, 0.8041, 0.8462], ["O", 0.9478, 0.3063, 0.9598], ["O", 0.5318, 0.3422, 0.6639], ["O", 0.8638, 0.311, 0.6758], ["O", 0.6405, 0.1445, 0.9881], ["O", 0.4565, 0.4874, 0.49], ["Ti", 0.1771, 0.7284, 0.832], ["O", 0.3638, 0.1907, 0.7918], ["O", 0.681, 0.1424, 0.766], ["O", 0.8607, 0.0835, 0.7099], ["O", 0.1244, 0.1474, 0.981], ["O", 0.8095, 0.7663, 0.4852], ["O", 0.2476, 0.4076, 0.7966], ["Ca", 0.5022, 0.2349, 0.5146], ["Ti", 0.3565, 0.8959, 0.9094], ["Ca", 0.9869, 0.9824, 0.5744], ["O", 0.4977, 0.6049, 0.6658], ["Ti", 0.3352, 0.6633, 0.6759], ["Ca", 0.7865, 0.9456, 0.7734], ["O", 0.9045, 0.5307, 0.7282]]}, "definitions": "The barrier for holes is the channel's valence edge less the insulator's, and that for electrons is the insulator's conduction edge less the channel's. By our own rule, the glass's valence edge passes over one filled level for every 20 anions, which in oxides usually puts it 0.2 to 0.7 eV under the highest, and with nitrogen can put it further. Its conduction edge passes over up to as many empty levels that are spread over fewer than ten atoms.", "run_times": ["r²SCAN and HSE06 on the channel's crystal in our DFT code (8 atoms): 120 s on 16 vCPUs (Intel Xeon).", "melt, quench and vibrations of the glass with PET-MAD, 6 runs (108 atoms): 1,785 to 2,761 s each on 4 vCPUs (AMD EPYC).", "r²SCAN relaxation of the glass in our DFT code, 6 runs (108 atoms): 298 to 961 s each on 16 vCPUs (Intel Xeon).", "levels of the glass in our DFT code, once with HSE06 and twice with dielectric-dependent PBE0, 6 runs (108 atoms): 415 to 753 s each on 16 vCPUs (Intel Xeon).", "melt and quench of the insulator on the channel with PET-MAD, 10 runs (223 atoms): 451 to 1,627 s each on 16 vCPUs (AMD EPYC, Intel Xeon).", "r²SCAN relaxation of the stack in our DFT code, 10 runs (223 atoms): 188 to 380 s each on 16 vCPUs (AMD EPYC, Intel Xeon)."]}